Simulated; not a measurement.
{"formula": "GaAsO3", "space_group": "Cm", "property": "second-order optical susceptibility", "method": {"name": "r²SCAN perturbation theory to third order, for the electrons at low frequency with the ions held", "program": "The DFT code, with our own scripts for the figures over directions", "known_error": "In our tests on 17 crystals with gaps over 1.5 eV in r²SCAN, a main entry was typically 15% from the one measured with infrared light and at worst 3 times it, in NaNO₂, and small entries were far rougher."}, "notes": ["The response has local fields but no excitons, and keeps r²SCAN's own gap, which is about 3.4 eV on its k-mesh, though a mesh can miss the band edges.", "d is half of χ⁽²⁾, in Voigt's notation with x along a, y along b and z normal to both. Symmetry, and Kleinman's at low frequency, gives the entries that aren't listed, and all change sign in the inverted crystal.", "A powder's d is Kurtz and Perry's root mean square over orientations, which ignores phase matching. The largest d is a size, without its sign.", "Miller's ratio is the powder's d over the cube of the mean linear susceptibility.", "The remaining notes are on the crystal's structure and ground state.", "The gap in r²SCAN is typically 20 to 30% too narrow, by our tests."], "caution": "The crystal's structure or ground state is in some doubt; see the notes after the results.", "values": {"powder_d_pm_per_V": 3.3, "largest_d_with_pump_and_harmonic_polarised_alike_pm_per_V": 5.03, "light_polarised_for_that_d": "at θ = 12° from z and φ = 180° from x", "d_pm_per_V": {"d33": -4.81, "d11": 3.52, "d12": 2.32, "d13": 0.72, "d31": -0.53, "d32": 0.0}, "refractive_indices_for_light_polarised": {"at θ = 60° from z and φ = 180° from x": 1.917, "along b": 1.974, "at θ = 30° from z and φ = 0° from x": 1.978}, "miller_ratio_pm_per_V": 0.146}, "structure": {"cell": {"a": 5.861, "b": 5.495, "c": 3.886, "beta": 94.33}, "sites": [["Ga", "2a", 0, 0, 0], ["As", "2a", 0.3795, 0, 0.6306], ["O", "2a", 0.0774, 0, 0.4819], ["O", "4b", 0.3059, 0.2284, 0.9389]], "relaxed_in": "r²SCAN", "starting_structure": "a calculated one from the Alexandria database"}, "ground_state": {"method": "r²SCAN", "program": "dft", "energy_above_hull_meV_per_atom": 86, "magnetic_order": "none"}, "notes_on_the_results": {"notes": ["The remaining notes are on the crystal's structure and ground state.", "In a separate calculation of its elastic constants at 0 K, a strain lowered the structure's energy, so it came out mechanically unstable. These values are for it undistorted.", "The crystal's relaxation moved far from the starting structure."]}, "run_times": {"this_property": ["r²SCAN DFPT Raman tensors and χ⁽²⁾ with their ground state (5 atoms, 4×4×4 k-mesh, 6×6×6 k-mesh for the density and further k-points of its own for the field's response): 22 s on 16 vCPUs (Intel Xeon)."]}}